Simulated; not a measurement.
{"step": "cyclo[C(CHCH2)CHCH(O)CHCHCH]* + O* → cyclo[C(CCH2)CHCH(O)CHCHCH]* + OH*", "face": "Mo(111)", "about": "Part of a network of reactions for the thermal atomic layer deposition of Mo on itself. The slab was cut from the crystal at rev-vdW-DF2's lattice (a = 3.149 Å), and is 9.7 Å thick, with its lowest 50% of atoms held. In rev-vdW-DF2 its surface energy is 8% above that of the lowest face that was tried, (110). In rev-vdW-DF2's tests of this slab with Cl, CO and an adatom, a finer k-mesh than the energies' moved an energy of adsorption by up to 0.03 eV (1.5%), a wider cell (where the site was the same) by 0.010 eV (0.6%), and more held layers by 0.06 eV (3.7%), where the percentages are of those energies' mean size.", "method": "Plane-wave PAW DFT in our DFT code. rev-vdW-DF2 made the structures and vibrations, from starts that learned potentials proposed, and r²SCAN+rVV10, optB88-vdW and RPBE are single points on those structures. optB88-vdW is close kin to rev-vdW-DF2, so their agreement shows little, and RPBE has no dispersion, so it binds large fragments too weakly. A star marks what is adsorbed. Each fragment is alone in its cell on a clean face, where a film that grows is crowded and rough. Energies are electronic, with no zero-point energy unless they say so. The slab is Mo108, with its lowest 54 atoms held, in a cell of 1.55 nm² by 25 Å, with a dipole correction. Its k-mesh is 2×2 shifted for structures and 2×2 shifted for energies, which are extrapolated from a Gaussian smearing of 0.2 eV. Each energy had a search for lower electronic states. rev-vdW-DF2's also tested for a magnet, and the other methods have spin only where it found one. Wavenumbers are with the slab held still, so by the reduced mass the stretch of a bond to one of its atoms is too low, by up to about half where that atom is much the lighter. Reactants and products are each at their lowest found, and apart, from runs that aren't among those timed here. Atoms count as bonded within 1.22 times the sum of their covalent radii plus 0.1 Å, and hollows of different stacking aren't told apart.", "search": "The learned potential PET-MAD began 18 scans and 40 guesses with the bonds half made, and refined the lowest, which it also tried at 24 other places. Another learned potential climbed from 32 copies of the lowest tops. DFT tried 2 of the lowest paths, and a lower one may exist. Moves between sites and conformers are taken to be faster than the step. One calculator jumped between all these structures, which is the likely cause of any warning on its trajectory's energy.", "known_errors": ["Against 15 barriers of small molecules on Ru, Rh, Ir and NiAl, derived from measurements (three are those of functionals that match molecular beams, one of them RPBE), the mean absolute error was 0.41 eV (46% of the mean size) in rev-vdW-DF2, 0.50 (55%) in r²SCAN+rVV10, 0.35 (39%) in optB88-vdW and 0.16 (18%) in RPBE. On average rev-vdW-DF2 put the 7 from the gas 0.56 eV (77%) too low, the 5 splittings on the surface 0.29 eV (31%) too low and the 3 recombinations 0.28 eV (22%) too high. In rev-vdW-DF2, 29 differences between them of over 0.2 eV (0.87 on average) were 58% off, and 86% had the right sign. So rev-vdW-DF2 missed our pass mark (0.2 eV and 25%, with differences under 50% off and 85% right in sign). RPBE met it. Trends between faces are barely tested. No measured case had a halogen, a precursor or a large ligand, or was on Mo or a silicide.", "A random 162 steps were searched again on PET-MAD alone, about three times as hard and from another seed. In rev-vdW-DF2 its top was over 0.1 eV lower (about 14% of a typical barrier) in 24, and that much higher in 11. Only 10 of the lower ones were converged saddles that lead to the products, and those were at most 0.5 eV lower.", "As a test of the program alone, VASP made r²SCAN+rVV10 single points on the same structures for 1099 steps of smaller fragments without spin. Its barriers differed from our DFT code's by a mean 0.004 eV (0.6% of their mean size), and by at most 0.03."], "outcome": "The top is a saddle that was converged on DFT's forces, with a negative curvature along its mode. DFT relaxations from its two sides gave the structures before and after it. Those could stop at 0.05 eV/Å, so either may be a shelf and no true minimum.", "top_above_the_reactants_eV": {"rev-vdW-DF2": 1.05, "r²SCAN+rVV10": 1.11, "optB88-vdW": 1.1, "RPBE": 0.96, "range": "0.15 eV, 14% of their mean size (0.06 eV without RPBE)"}, "reaction_energy_eV": {"rev-vdW-DF2": 0.69, "r²SCAN+rVV10": 0.74, "optB88-vdW": 0.68, "RPBE": 0.46, "range": "0.28 eV, 44% of their mean size (0.06 eV without RPBE)", "signs": "agree"}, "rates": {"about": "By transition-state theory, at kT/h over the highest in free energy of the top and the two sides, with no tunnelling, diffusion or count of equivalent paths. Where two fragments meet, a constant is per site, and is to be multiplied by both coverages. The adsorbate's atoms vibrate harmonically on a rigid slab, with imaginary modes and those under 50 cm⁻¹ raised to that, which understates the entropy of what is loosely bound.", "°C": [200, 300, 400], "forward": {"rev-vdW-DF2_zero_point_change_to_the_top_eV": -0.13, "rev-vdW-DF2_prefactor_over_the_top_at_300_°C_per_s": "4.5e+12", "log10_rate_constant_per_s": {"rev-vdW-DF2": [2.8, 4.6, 5.8], "r²SCAN+rVV10": [2.2, 4.1, 5.4], "optB88-vdW": [2.3, 4.1, 5.4], "RPBE": [3.8, 5.4, 6.5], "range": [1.6, 1.3, 1.1], "range_without_RPBE": [0.6, 0.5, 0.4]}}, "backward": {"rev-vdW-DF2_zero_point_change_to_the_top_eV": -0.18, "rev-vdW-DF2_prefactor_over_the_top_at_300_°C_per_s": "2.1e+12", "log10_rate_constant_per_s": {"rev-vdW-DF2": [10.3, 10.7, 10.9], "r²SCAN+rVV10": [10.3, 10.7, 10.9], "optB88-vdW": [9.7, 10.2, 10.5], "RPBE": [8.8, 9.5, 9.9], "range": [1.5, 1.2, 1.0], "range_without_RPBE": [0.6, 0.5, 0.4]}}}, "in_rev-vdW-DF2": {"apart": {"cyclo[C(CHCH2)CHCH(O)CHCHCH]*": "C to 2 Mo (×2); C to 1 Mo (×5); O to 2 Mo", "O*": "O to 4 Mo", "cyclo[C(CCH2)CHCH(O)CHCHCH]*": "C to 2 Mo (×2); C to 1 Mo (×5); O to 2 Mo", "OH*": "O to 2 Mo"}, "along_the_path": {"before": {"eV_against_the_top_on_the_structures_mesh": -0.95, "parting_C4–H5_Å": 1.11, "forming_H5–O18_Å": 2.58, "bonded": "C to 2 Mo (×2); C to 1 Mo (×5); O to 2 Mo (×2)"}, "top": {"eV_against_the_top_on_the_structures_mesh": 0.0, "parting_C4–H5_Å": 1.49, "forming_H5–O18_Å": 1.25, "bonded": "C to 2 Mo (×2); H to 1 Mo; C to 1 Mo (×5); O to 2 Mo (×2)"}, "after": {"eV_against_the_top_on_the_structures_mesh": -0.45, "parting_C4–H5_Å": 2.61, "forming_H5–O18_Å": 0.98, "bonded": "C to 2 Mo (×2); H to 1 Mo; C to 1 Mo (×5); O to 2 Mo (×2)"}}, "at_the_top": {"bonds_to_the_slab_Å": {"C1–Mo(s)": [2.28, 2.43], "H2–Mo(s)": [2.13], "C4–Mo(s)": [2.2, 2.48], "C6–Mo(s)": [2.37], "C7–Mo(s)": [2.31], "C9–Mo(s)": [2.54], "C11–Mo(s)": [2.23], "O15–Mo(s)": [2.12, 2.14], "C16–Mo(s)": [2.32], "O18–Mo(s)": [2.03, 2.1]}, "own_bonds_Å": {"C1–C4": 1.45, "C4–C6": 1.45, "C6–C7": 1.44, "C7–C9": 1.44, "C9–C11": 1.43, "C11–C13": 1.51, "C13–O15": 1.47, "C6–C16": 1.48, "C13–C16": 1.54, "H5–O18": 1.25}, "bader_charge_e": -2.93, "bader_charges_e": {"C1": -0.35, "C4": -0.45, "C6": -0.09, "C7": -0.2, "C9": -0.16, "C11": -0.23, "C13": 0.45, "O15": -1.06, "C16": -0.27, "O18": -1.11}, "work_function_eV": {"clean": 4.27, "with_it": 4.03}, "d_band_centre_of_the_bonded_atoms_when_clean_eV": -0.14, "largest_move_of_a_slab_atom_Å": 0.21, "wavenumbers_cm-1": "1515i 130 155 191 217 267 280 295 319 323 331 375 417 447 470 475 489 500 562 580 597 660 681 706 734 796 822 853 887 932 944 960 1072 1085 1099 1128 1148 1214 1235 1240 1253 1303 1309 1324 1363 1389 1400 2590 2855 2903 2923 2944 2986 3049", "structure_Å": "C1 0.00 0.00 1.59; H2 1.13 0.11 1.64; H3 -0.37 -0.70 2.36; C4 -0.62 1.30 1.55; H5 0.48 2.30 1.45; C6 -2.03 1.42 1.86; C7 -2.61 2.74 1.93; H8 -1.97 3.55 2.31; C9 -4.04 2.93 2.00; H10 -4.39 3.89 2.37; C11 -4.93 1.81 2.03; H12 -5.88 1.98 2.56; C13 -4.39 0.41 2.18; H14 -4.60 0.06 3.21; O15 -5.09 -0.54 1.32; C16 -2.90 0.22 1.86; H17 -2.46 -0.57 2.50; O18 1.49 3.00 1.19; Mo(s) -1.22 0.06 -0.51; Mo(s) 1.06 -1.28 0.03; Mo(s) -1.30 2.73 0.03; Mo(s) -5.69 2.64 0.09; Mo(s) -5.68 0.06 -0.65; Mo(s) -3.48 -1.17 0.10; Mo(s) 0.99 3.92 -0.63; Mo(s) 3.13 2.55 0.09"}}, "notes": ["Whatever has over nine atoms other than H is in a wider cell than the rest. Each energy is taken against its own cell's clean slab."], "run_times": ["a search for a fragment's poses with the learned potential PET-MAD (125 atoms): 1,357 s on 16 vCPUs (AMD EPYC).", "a search for a step's saddles with the learned potential PET-MAD (126 atoms): 928 s on 16 vCPUs (Intel Xeon).", "rev-vdW-DF2 search for a saddle and its ends in our DFT code, with the learned potential PET-MAD choosing the steps (126 atoms): 2,390 s on 16 vCPUs (Intel Xeon).", "rev-vdW-DF2 relaxation of a slab in our DFT code (108 atoms): 110 s on 16 vCPUs (AMD EPYC).", "rev-vdW-DF2 single point on a slab in our DFT code, with a search for lower electronic states, 3 runs (108 to 126 atoms): 103 to 1,193 s each on 16 vCPUs (AMD EPYC, Intel Xeon).", "r²SCAN+rVV10 single point on a slab in our DFT code, with a search for lower electronic states, 2 runs (108 to 126 atoms): 319 to 381 s each on 16 vCPUs (AMD EPYC, Intel Xeon).", "optB88-vdW single point on a slab in our DFT code, with a search for lower electronic states, 2 runs (108 to 126 atoms): 67 to 223 s each on 16 vCPUs (Intel Xeon).", "RPBE single point on a slab in our DFT code, with a search for lower electronic states, 2 runs (108 to 126 atoms): 47 to 398 s each on 16 vCPUs (AMD EPYC, Intel Xeon).", "searches for saddles and their ends with a learned potential, and not DFT (126 atoms): 27 s on one shared H100.", "rev-vdW-DF2 force constants of an adsorbate by finite differences in our DFT code, 3 runs (126 atoms): 1,559 to 4,667 s each on 16 vCPUs (AMD EPYC, Intel Xeon)."]}